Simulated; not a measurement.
{"material": "amorphous Al₃₀Si₃₀Mg₂₆P₁₄ oxide", "nominal_atomic_percent": {"Al": 11.28, "Mg": 9.77, "O": 62.41, "P": 5.26, "Si": 11.28}, "how_its_cells_were_made": "The learned potential PET-MAD-S 1.6 cooled 6 melts of about 97 atoms (starting temperature 3700 to 4400 K) at 81 to 97 K/ps, with its pressure corrected to DFT's, to 45% of their starting temperature, and then to 300 K in a few ps. VASP, in r²SCAN+rVV10 without spin, then relaxed each glass's atoms and volume at 0 K. Springs kept the hot anions from pairing. So fast a quench leaves more disorder than a real glass has, and the composition may really crystallise or unmix.", "cell": "Number 2 of 6. One cell's values scatter about the glass's.", "atoms_in_the_cell": {"Al": 11, "Mg": 9, "O": 60, "P": 5, "Si": 11}, "structure": {"method": "A learned potential's quench, last relaxed in r²SCAN+rVV10 by our DFT code.", "cubic_cell_side_angstrom": 10.4, "positions_angstrom": {"Al": [[3.7, 4.66, 2.33], [7.15, 3.19, 9.62], [2.63, 2.07, 2.55], [7.2, 9.12, 10.06], [8.58, 7.3, 4.17], [0.9, 4.46, 6.49], [5.03, 0.15, 3.56], [7.75, 7.17, 1.28], [5.12, 8.41, 8.16], [0.68, 4.16, 3.56], [2.5, 9.69, 4.64]], "Mg": [[4.84, 7.17, 5.18], [4.28, 0.19, 0.31], [5.33, 6.29, 0.05], [9.49, 2.42, 6.36], [4.11, 8.1, 2.37], [2.27, 7.27, 7.24], [9.83, 9.08, 1.53], [7.47, 1.62, 4.44], [3.33, 2.05, 5.58]], "O": [[9.39, 1.3, 4.71], [3.58, 7.65, 0.46], [3.44, 1.09, 3.88], [5.89, 8.39, 6.56], [4.23, 1.99, 9.86], [5.59, 9.54, 9.43], [6.43, 5.67, 4.79], [4.86, 9.86, 1.97], [8.34, 9.73, 8.89], [4.28, 2.98, 1.96], [5.03, 3.77, 5.79], [8.94, 6.77, 5.73], [0.51, 9.77, 0.16], [0.02, 3.83, 5.16], [4.1, 1.4, 7.43], [0.96, 10.26, 4.0], [6.77, 4.9, 9.8], [0.64, 6.11, 7.09], [6.14, 0.25, 5.08], [0.66, 2.11, 10.07], [1.48, 6.26, 1.0], [1.69, 8.09, 5.3], [0.81, 2.14, 3.18], [6.39, 4.22, 2.53], [2.54, 3.81, 6.16], [2.44, 6.38, 9.03], [3.66, 5.24, 0.6], [3.74, 6.12, 6.46], [2.15, 8.03, 2.92], [6.78, 5.09, 7.26], [7.62, 3.19, 5.58], [5.99, 6.82, 1.79], [0.35, 3.35, 7.71], [4.16, 8.98, 4.35], [6.12, 1.63, 3.11], [9.96, 0.66, 7.44], [10.05, 8.49, 7.5], [7.92, 6.28, 2.92], [7.24, 8.42, 4.33], [8.7, 2.82, 9.07], [7.14, 7.31, 9.94], [3.49, 8.92, 7.66], [9.45, 6.85, 0.86], [2.36, 3.84, 3.03], [10.15, 7.88, 3.52], [4.49, 5.9, 3.34], [1.23, 5.92, 4.13], [10.15, 4.6, 2.17], [2.45, 0.96, 1.16], [6.66, 2.38, 0.66], [9.5, 0.4, 2.43], [2.37, 0.31, 6.17], [4.07, 3.85, 8.19], [5.42, 6.73, 8.51], [2.35, 0.35, 9.05], [6.16, 2.48, 8.3], [8.17, 9.72, 6.42], [10.39, 4.67, 9.95], [7.88, 8.94, 1.25], [8.6, 6.4, 8.27]], "P": [[9.17, 9.81, 7.62], [4.66, 2.43, 8.53], [10.34, 0.89, 3.56], [2.71, 6.44, 0.1], [1.2, 7.42, 3.95]], "Si": [[10.37, 5.54, 0.91], [3.89, 4.55, 6.68], [6.83, 9.29, 5.61], [2.98, 0.08, 7.63], [1.36, 0.68, 10.36], [7.02, 6.06, 8.62], [6.61, 4.39, 5.85], [9.62, 6.9, 7.15], [5.9, 2.76, 2.0], [10.23, 3.22, 9.25], [6.27, 5.75, 3.08]]}}, "density": {"method": "The volume that VASP's r²SCAN+rVV10 gave after the learned potential's quench.", "known_error": "It was 4% from the measured density (root mean square) in 45 oxide glasses and dense films.", "g_per_cm3": 2.86}, "thermal_conductivity": {"method": "Calculated by the harmonic theory of Allen and Feldman, in r²SCAN+rVV10 without spin, by our plane-wave PAW DFT code. That relaxed the cell's atoms again at its volume, to 0.003 eV/Å, and found its force constants by perturbation theory, at 500 eV and Γ. They were interpolated to 4×4×4 wavevectors, with the long-ranged forces of the Born charges. A mode's diffusivity sums its couplings to the others by the heat flux, and we gave that sum's delta function a Gaussian's standard deviation of 1.5 meV, which is four spacings of the lower half of the modes. The modes have Bose–Einstein statistics, and the structure is frozen at every temperature. Anharmonicity, the long free paths of sound waves, any electrons' heat and a film's interfaces are left out.", "known_error": "It usually reads low, and it failed its check on films. For about 55 bulk oxide glasses at room temperature, it gave a median 0.8 of the measured value, and 0.65 to 1.1 for eight in ten. About a quarter of those were measured as diffusivities, which we multiplied by our own heat capacities. For 19 oxide and nitride films the median was 0.8 too, but that range was 0.5 to 1.6, and it predicted the changes between one laboratory's films no better than assuming none. In–Zn and In–Ga–Zn oxides read 0.45 to 0.75, and no oxide of Hf or Zr could be checked. Other temperatures are nearly unchecked, and the cold values can be much lower still, as Si₃N₄'s was at 100 K.", "at_300_k_w_per_m_k": 1.06, "along_x_y_and_z_at_300_k_w_per_m_k": [1.1, 0.986, 1.1], "by_temperature_w_per_m_k": {"100 K": 0.489, "150 K": 0.709, "200 K": 0.867, "250 K": 0.981, "300 K": 1.06, "400 K": 1.17, "500 K": 1.24, "600 K": 1.28}}, "dielectric_response": {"method": "Perturbation theory in r²SCAN+rVV10 by our DFT code, on a shifted 2×2×2 mesh, with the ions' part from the harmonic modes at Γ. One soft mode can dominate that part in a cell.", "known_error": "These weren't themselves checked against measurements. In 356 oxide cells both constants were a median 2% above those of a method in VASP, whose static constant erred by about 25% against measured oxides. That one was 1.6 to 1.8 times too high for five of nine films with much La or Zr, and only 0.4 to 0.6 of the four highest measured constants, those of Nb₂O₅, SrTa₂O₆, LaLuO₃ and a bismuth borate.", "electronic_dielectric_constant": 2.57, "static_dielectric_constant": 6.95, "mean_born_charges_e": {"Al": 2.75, "Mg": 2.09, "O": -1.7, "P": 3.43, "Si": 3.25}}, "run_times": ["r²SCAN+rVV10 relaxation, perturbation theory with a field and Allen–Feldman sums in our DFT code (96 atoms): 397 s on 16 vCPUs (AMD EPYC)."]}